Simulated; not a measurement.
{"material": "amorphous Co₇₁B₁₆Nb₁₃", "nominal_atomic_percent": {"B": 16.0, "Co": 71.0, "Nb": 13.0}, "how_its_cells_were_made": "The learned potential PET-OMat-S 1.0 cooled 4 melts of about 100 atoms (starting temperature 3100 to 3700 K) at 85 to 100 K/ps, with its pressure corrected to DFT's, to 45% of their starting temperature, and then to 300 K in a few ps. VASP, in r²SCAN at one k-point, with collinear spin from a ferromagnetic start, then relaxed each glass's atoms and volume at 0 K. So fast a quench leaves more disorder than a real glass has, and the composition may really crystallise or unmix.", "cell": "Number 4 of 4. One cell's values scatter about the glass's.", "atoms_in_the_cell": {"B": 16, "Co": 71, "Nb": 13}, "structure": {"method": "A learned potential's quench, relaxed in r²SCAN by VASP.", "cubic_cell_side_angstrom": 10.282, "positions_angstrom": {"B": [[0.11, 5.98, 1.55], [1.12, 5.91, 6.29], [9.85, 9.03, 0.56], [5.2, 9.67, 4.54], [1.14, 9.92, 6.04], [8.41, 2.48, 7.85], [3.23, 0.25, 9.35], [8.49, 9.06, 3.74], [9.63, 7.97, 4.64], [7.85, 5.68, 10.15], [1.77, 2.72, 5.74], [2.68, 3.85, 2.1], [5.48, 5.46, 2.36], [2.88, 8.24, 1.59], [2.66, 7.19, 2.99], [3.86, 3.59, 9.52]], "Co": [[0.66, 4.14, 2.26], [3.03, 9.32, 5.72], [6.68, 1.59, 1.73], [0.99, 7.9, 1.46], [5.36, 0.51, 6.49], [5.73, 8.01, 9.97], [9.47, 4.48, 0.41], [3.7, 5.36, 3.37], [1.44, 0.9, 4.5], [2.29, 5.85, 1.49], [2.42, 4.72, 5.4], [7.37, 6.75, 8.53], [0.4, 8.11, 9.1], [1.29, 8.69, 3.92], [4.48, 7.01, 1.48], [1.89, 3.76, 0.14], [7.14, 9.39, 5.33], [2.64, 1.07, 6.78], [10.05, 3.42, 8.7], [6.21, 1.08, 4.23], [7.55, 4.17, 8.87], [4.13, 1.89, 8.38], [7.8, 0.41, 7.85], [4.98, 8.18, 5.97], [0.15, 1.96, 0.27], [8.28, 0.73, 3.43], [2.53, 3.01, 3.88], [4.26, 4.45, 1.08], [1.69, 9.58, 7.99], [3.79, 0.96, 4.49], [9.68, 9.96, 5.09], [4.08, 9.26, 8.05], [1.72, 1.64, 8.96], [9.26, 7.66, 2.52], [2.8, 7.86, 9.78], [10.26, 10.18, 2.41], [5.97, 3.01, 5.56], [8.13, 2.1, 9.84], [2.4, 10.21, 2.44], [0.22, 4.07, 6.29], [7.56, 2.98, 3.79], [2.93, 7.06, 5.05], [6.57, 5.07, 4.04], [5.44, 7.1, 3.88], [3.46, 5.64, 9.48], [6.39, 2.31, 7.8], [9.8, 0.15, 9.19], [1.32, 1.91, 2.21], [9.39, 6.24, 5.7], [6.92, 6.8, 6.27], [2.44, 6.94, 7.61], [5.14, 4.27, 8.04], [4.78, 0.54, 2.45], [1.08, 5.96, 9.83], [5.8, 5.6, 9.94], [4.1, 9.45, 0.64], [7.06, 6.65, 1.67], [3.85, 2.86, 6.09], [7.99, 1.57, 5.84], [1.53, 10.02, 0.26], [7.96, 8.81, 9.78], [8.84, 5.06, 3.03], [4.86, 6.88, 8.04], [3.89, 8.75, 3.38], [9.21, 6.98, 0.28], [5.68, 2.87, 10.06], [7.77, 7.14, 4.15], [9.05, 2.49, 1.98], [6.43, 8.83, 7.74], [0.86, 7.94, 6.17], [8.42, 0.23, 0.96]], "Nb": [[3.49, 1.8, 0.81], [4.92, 3.11, 3.21], [7.09, 4.03, 1.38], [9.71, 5.85, 8.08], [0.07, 1.49, 6.99], [8.94, 8.57, 7.13], [4.71, 5.38, 5.86], [5.92, 0.4, 9.71], [7.87, 4.28, 6.33], [6.57, 9.07, 2.32], [0.8, 6.07, 3.88], [2.24, 4.04, 7.81], [10.05, 2.82, 4.29]]}}, "density": {"method": "The volume that VASP's r²SCAN gave after the learned potential's quench.", "known_error": "Against 31 measured amorphous metals it was 3% high on average, and its root-mean-square error in a change was 9%.", "g_per_cm3": 8.5}}